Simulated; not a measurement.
{"formula": "LaBrClF", "space_group": "R3m", "property": "spin–orbit splittings at the band edges", "method": {"name": "r²SCAN with spin–orbit coupling", "program": "dft", "known_error": "In our tests on 11 semiconductors with no atom heavier than tellurium, r²SCAN's split-off energies were typically 5% under the measured ones (in Carrier and Wei, arXiv:cond-mat/0403409), while its gaps are usually too narrow, and its spin splittings have had only one test against measurement (Sakano et al., arXiv:1205.3005)."}, "notes": ["The bands, and so the gap, were made self-consistent with spin–orbit coupling, with no atom moved.", "Coordinates of k are in the reciprocal axes of the conventional cell.", "The remaining notes are on the crystal's structure and ground state.", "The gap of a halide in r²SCAN+rVV10 is typically 25 to 35% too narrow, by our tests."], "structure": {"cell": {"a": 4.183, "c": 20.052}, "sites": [["La", "3a", 0, 0, 0], ["Br", "3a", 0, 0, 0.4324], ["Cl", "3a", 0, 0, 0.2462], ["F", "3a", 0, 0, 0.6664]], "relaxed_in": "r²SCAN+rVV10", "starting_structure": "a calculated one from the Alexandria database"}, "values": {"r²SCAN_gap_without_the_coupling_eV": 4.36, "r²SCAN_gap_with_the_coupling_eV": 4.2, "valence_top_at": "near k = (0.03, 0, 0.03)", "conduction_bottom_at": "near k = (0.28, 0.33, 1.28)", "valence_split_off_energy_eV": 0.46, "valence_spin_splitting_meV": 15, "valence_spin_splitting_coefficient_α_eV_Å": 0.17}, "ground_state": {"method": "r²SCAN+rVV10", "program": "dft", "energy_above_hull_meV_per_atom": 25, "magnetic_order": "none"}, "notes_on_the_results": {"notes": ["Without the coupling, the valence edge at Γ has three levels within 152 meV. With it, the second pair of levels there lies 87 meV lower than the first, and the third 516 meV lower. That fits one threefold level which the crystal field has split, with a split-off energy of 458 meV, though the levels' orbitals weren't examined.", "Without the coupling, the conduction edge at the zone-boundary point k = (0, 0.5, 1) has three levels within 155 meV. With it, the second pair of levels there lies 115 meV higher than the first, and the third 188 meV higher. The closest fit to one threefold level has a split-off energy of 88 meV. That doesn't count as a value, since they may be unrelated f levels of La.", "Spins at the valence edge: the band's two branches lie 15 meV apart. The edge lies 0.049 Å⁻¹ from Γ, where time reversal makes them meet, and 3.5 meV higher than the band there. Near Γ they part by 2αk, with a linear coefficient α of 0.17 eV Å across [0 0 1] and next to nothing along it. The spins circle round the point at right angles to k, in Rashba's pattern. Their component along any one axis makes up at most 50% of their squared length, with each direction of k weighted by its splitting squared. Rashba's pattern makes up 100% of the spins' squared length, with the same weights.", "Spins at the conduction edge: none of the next 3 levels has a spin opposed to the edge's, so no splitting is given. The edge is a valley away from the k-points at which time reversal makes them meet, so it has no linear coefficient. Of such points the band comes nearest to the edge at the zone-boundary point k = (0, 0.5, 1), 26 meV higher, near which its branches part by 2αk, with α of 0.12 eV Å along [1 0 0] and next to nothing across it."]}, "run_times": {"this_property": ["r²SCAN single point, 2 runs (4 atoms): 4 s (108 k-points) and 7 s (392 k-points) on 4 vCPUs (Intel Xeon).", "r²SCAN single point with band energies, 4 runs (4 atoms, 108 k-points): from 4 s (bands at 9 k-points) to 13 s (bands at 68 k-points) on 4 vCPUs (Intel Xeon), summing to 28 s.", "r²SCAN+SOC single point with band energies (4 atoms, 108 k-points, with a search for the band edges over many further k-points): 15 s on 16 vCPUs (Intel Xeon).", "Together these used 6.6 vCPU-minutes."]}}